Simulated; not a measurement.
{"formula": "Fe7Sn8", "space_group": "P2/m", "property": "surface energy and work function", "of": {"face": "(0 0 1)", "terminations": ["Sn, with Fe at 0.79 Å beneath it as cut", "Sn, with Fe at 0.48 Å beneath it as cut"]}, "method": {"name": "r²SCAN on a slab", "program": "dft", "known_error": "In our r²SCAN tests on four faces of Fe and Ni, work functions were 0.25 to 1.0 eV too low, and Fe's mean surface energy matched measurement; other magnets' are untested."}, "notes": ["The slab was started in the crystal's magnetic order, and no other was tried at the face.", "The surface stress is rough: in our test on one face of a metal, it went from 0.8 to 1.9 N/m with the mesh and the thickness.", "The moments are sizes, for each element's outermost atoms, however deep those lie. Each is within a sphere whose radius is about 0.4 of its atom's shortest bond, so a change in that bond at the face changes the value by that alone.", "The cut breaks 17.4 Fe–Sn (2.64 to 2.83 Å), 8.7 Sn–Sn (3.33 Å) and 4.3 Fe–Fe (2.68 Å) bonds per nm², for the two new faces together.", "The slab's two sides differ, so its energy and stress are their means, and any pair of numbers is in the order of the terminations.", "The slab is bare and stoichiometric. A learned potential (PET-OMat) chose its cut and starting positions, from which r²SCAN relaxed it, with its middle held. A reconstruction may have been missed, and no other thickness was tried.", "The values leave out spin–orbit coupling.", "The remaining notes are on the crystal's structure and ground state.", "r²SCAN puts the magnetic metals Cr, Fe and Co too low in energy beside many of their compounds, so one that has been made can seem unstable, most of all where that element is among its competing phases. r²SCAN puts grey tin, the reference for Sn, about 0.1 eV per atom too far below white tin, the metal (against the real difference in Mehl et al., arXiv:2010.07168). So a metal's formation energy can be about 0.1 eV too high for each Sn atom, as our fit to measured intermetallics also finds, with a wide scatter. That changes its energy above the hull only where elemental Sn is a competing phase.", "r²SCAN can give a metal moments that are too large, or that the real one lacks, and can choose the wrong order."], "structure": {"cell": {"a": 5.315, "b": 4.329, "c": 12.117, "beta": 97.47}, "sites": [["Fe", "1a", 0, 0, 0], ["Fe", "1d", 0.5, 0, 0], ["Fe", "1f", 0, 0.5, 0.5], ["Fe", "2m", 0.3074, 0, 0.2063], ["Fe", "2n", 0.1317, 0.5, 0.2935], ["Sn", "2m", 0.187, 0, 0.8085], ["Sn", "2m", 0.2417, 0, 0.4345], ["Sn", "2n", 0.2699, 0.5, 0.0724], ["Sn", "2n", 0.3722, 0.5, 0.6668]], "relaxed_in": "r²SCAN", "starting_structure": "a guess, made by putting other elements into another crystal's structure, and relaxing or resizing it with learned potentials", "slab": {"atoms": 15, "thickness_A": 12.0, "surface_cell": {"a": 4.33, "b": 5.31, "gamma": 90.0}}}, "values": {"mean_surface_energy_J_per_m2": 0.9, "work_function_eV": [4.45, 4.35], "mean_tensile_surface_stress_averaged_over_directions_N_per_m": 0.6, "outer_atoms_move_out_from_slab_middle_A": [{"Sn": -0.04}, {"Sn": 0.09}], "moment_within_spheres_of_topmost_atoms_μB": [{"Fe": 2.77}, {"Fe": 2.93}], "their_moment_within_spheres_in_the_crystal_μB": [{"Fe": 2.55}, {"Fe": 2.67}]}, "ground_state": {"method": "r²SCAN", "program": "dft", "energy_above_hull_meV_per_atom": 129, "magnetic_order": "ferromagnetic"}, "notes_on_the_results": {"notes": ["Another cut of this face gives 1.0 J/m²."]}, "run_times": {"this_property": ["The learned potential PET-OMat, first guess at the structure, which DFT may not use (15 atoms): 8 s on 4 vCPUs (Intel Xeon).", "The learned potential PET-OMat, screening and relaxations of candidate slabs, 3 runs (at most 96 atoms): from 46 s (1 face) to 3.6 min (15 faces) on 16 vCPUs, summing to 6.0 min.", "r²SCAN relaxation in a fixed cell, 5 runs (spin-polarised, cell with vacuum): from 40 s (15 atoms, 63 k-points, 5 steps) to 10 min (90 atoms, 15 k-points, 8 steps) on 16 vCPUs (AMD EPYC), summing to 17 min.", "r²SCAN single point, 10 runs (spin-polarised): from 1.7 min (30 atoms, 77 k-points, cell with vacuum) to 12 min (90 atoms, 35 k-points, cell with vacuum) on 16 vCPUs, summing to 40 min.", "Together these used 17 vCPU-hours.", "These runs were for 5 cuts of its faces together."]}}